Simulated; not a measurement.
{"formula": "Lu3Ir", "space_group": "Pnma", "property": "plasma frequency and Fermi velocity", "method": {"name": "r²SCAN", "program": "The DFT code and BoltzTraP2 26.3.1", "known_error": "In our tests on 28 metals, its plasma frequencies missed the measured ones by 13% in the median and were mostly too high, most of all in the magnets Fe and FeSn, at 1.7 and 2.6 times the measured."}, "notes": ["BoltzTraP2 interpolated the bands from 1650 irreducible k-points. The sums over the Fermi surface are at 300 K, without spin–orbit coupling. The plasma frequency is Drude's, unscreened. All electrons are taken to have one mean free path λ, which isn't calculated. Correlations that make electrons heavier are left out."], "values": {"plasma_frequency_eV": 2.23, "rms_fermi_velocity_1e5_m_per_s": 2.63, "resistivity_times_mean_free_path_1e-16_ohm_m2": 28.5, "lowest_plasma_frequency_eV": 2.08, "highest_plasma_frequency_eV": 2.34, "resistivity_times_mean_free_path_along_best_axis_1e-16_ohm_m2": 27.1, "resistivity_times_mean_free_path_along_worst_axis_1e-16_ohm_m2": 31.0}, "structure": {"cell": {"a": 7.08, "b": 8.796, "c": 6.298}, "sites": [["Lu", "4c", 0.0333, 0.25, 0.1153], ["Lu", "8d", 0.1765, 0.059, 0.6775], ["Ir", "4c", 0.3907, 0.25, 0.9694]], "relaxed_in": "r²SCAN", "starting_structure": "a calculated one from the Materials Project"}, "ground_state": {"method": "r²SCAN", "program": "dft", "energy_above_hull_meV_per_atom": 0, "magnetic_order": "none"}, "notes_on_the_results": {"notes": ["The plasma frequency is 2.34 eV along c, 2.27 along b and 2.08 along a, with a root mean square of 2.23. On their own k-mesh, these sums have 0.68 states per eV and atom at the Fermi level.", "The resistivity times λ is 27.1 × 10⁻¹⁶ Ω m² along b, 27.8 along c and 31.0 along a, with a harmonic mean of 28.5."]}, "run_times": {"this_property": ["r²SCAN single point with band energies, 10 runs (16 atoms, 120 k-points): from 19 s (bands at 45 k-points) to 1.7 min (bands at 825 k-points) on 16 vCPUs (AMD EPYC), summing to 12 min.", "BoltzTraP2, band interpolation and Boltzmann transport, 5 runs (16 atoms, 10 bands): from 2 s (250 irreducible k-points) to 13 s (1,650 irreducible k-points) on 4 vCPUs, summing to 24 s.", "Together these used 3.3 vCPU-hours."]}}